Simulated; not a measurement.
{"formula": "TiGeSi", "space_group": "C2/c", "property": "core-level shift in X-ray photoemission", "of": {"line": "Ti 2p", "reference": "titanium, in space group 194"}, "method": {"name": "r²SCAN without spin–orbit coupling, with a core electron lifted to the Fermi level on one atom in a supercell of 30 atoms, and the valence electrons relaxed (ΔSCF). Our own script subtracts the reference crystal's result", "program": "VASP 6.6.1", "known_error": "In our tests on 43 lines of metals it missed the measured shifts by 0.3 eV on average, and Pd's and Pt's in intermetallics were about 0.6 too high."}, "notes": ["A positive shift is a higher binding energy than the reference's. The initial-state part is from the level's depth in the ground state, and the screening part is positive where the hole is screened less well than in the reference. Satellites, vibrations and surfaces are left out.", "The level's depth is from the crystal's own cell, and the screening part from two runs of the supercell with the same settings, with the hole and without. There the hole's atom is a species of its own, and the others may have softer PAW files.", "The reference was calculated at its measured structure."], "structure": {"cell": {"a": 4.901, "b": 8.438, "c": 4.963, "beta": 119.43}, "sites": [["Ti", "4e", 0, 0.1237, 0.25], ["Ge", "4e", 0, 0.7927, 0.25], ["Si", "4e", 0, 0.4634, 0.25]], "relaxed_in": "r²SCAN", "starting_structure": "an ordered model of a disordered alloy, made by putting other elements into a structure from the Materials Project or the Crystallography Open Database and relaxing it with the learned potential PET-OMat"}, "values": {"binding_energy_from_the_fermi_level_eV": 453.64, "binding_energy_shift_eV": -0.16, "initial_state_part_eV": -0.28, "screening_part_eV": 0.11, "counted_from": "the Fermi level", "reference_counted_from": "the Fermi level"}, "ground_state": {"method": "r²SCAN", "program": "our DFT code", "energy_above_hull_meV_per_atom": 96, "magnetic_order": "none"}, "notes_on_the_results": {"notes": ["The remaining notes are on the crystal's structure and ground state.", "Another structure of this formula, one from Alexandria in space group Cmcm, lies 40 meV per atom below the crystal."]}, "run_times": {"this_property": ["VASP, r²SCAN ground state with its core levels, 2 runs: 37 s (2 atoms, 6,776 k-points) and 2.2 min (6 atoms, 10×10×10 k-mesh) on 16 vCPUs (AMD EPYC).", "VASP, r²SCAN ΔSCF core-level binding energy from a ground state and a core-hole run, 2 runs: 5.8 min (30 atoms, 48 k-points) and 8.3 min (36 atoms, 4×4×4 k-mesh) on 16 vCPUs (AMD EPYC).", "Together these used 4.5 vCPU-hours.", "Its runs, timed or not, include those on its reference."]}}